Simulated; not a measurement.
{"formula": "SrS", "space_group": "Fm-3m", "property": "the electronic and static permittivities, Born charges and optical vibrations at Γ", "method": {"name": "the dielectric response, starting from the crystal as relaxed in r²SCAN", "program": "our DFT code", "run_in": "r²SCAN", "as_run": ["Our DFT code calculated the response to a field and the vibrations at Γ by perturbation theory in r²SCAN, for the relaxed crystal."], "by_quantity": ["birefringence: r²SCAN, of the electrons alone, at long wavelengths; in size", "refractive index: r²SCAN, of the electrons alone, at long wavelengths"], "in_general": "Perturbation theory gives the electronic permittivity and, except in most magnets, the Born charges. Where it can't take the ground state's functional, another stands in. Harmonic vibrations give the ions' part. Against measurements, r²SCAN's electronic permittivity was typically 5% off (HSE06's 2%), at worst 31% high or 66% low, and the top frequency 3%. Across 120 crystals, r²SCAN's static permittivity was typically 4% off below 20, and 21% above. Our DFT code gives the electrons' response and force constants. A repeat uses VASP. Our own scripts take slopes where runs give only forces or Berry phases, impose symmetry and sum rules, find the modes, and apply Gonze and Lee's formulas."}, "notes": ["Our DFT code calculated the response to a field and the vibrations at Γ by perturbation theory in r²SCAN, for the relaxed crystal."], "values": {"electronic_permittivity": 4.27, "static_permittivity": 10.5, "refractive_index": 2.067, "birefringence": 0, "lowest_optical_vibration_at_Γ_in_cm⁻¹": 184, "highest_vibration_at_Γ_without_the_longitudinal_shift_in_cm⁻¹": 184, "highest_vibration_at_Γ_with_the_longitudinal_shift_in_cm⁻¹": 289}, "structure": {"cell": {"a": 6.043}, "sites": [["Sr", "4a", 0, 0, 0], ["S", "4b", 0.5, 0.5, 0.5]], "relaxed_in": "r²SCAN", "starting_structure": "a measured one from the Crystallography Open Database"}, "notes_on_the_results": {"notes": ["Electronic permittivity ε∞, with the ions held: 4.27. Well below the gap and above the vibrations, the mean gives a refractive index of 2.067.", "Born charges in e, as means over directions: Sr +2.36, S −2.36.", "Static permittivity, with the ions free and the cell held: 10.5. The ions' part comes from the vibration at 184 cm⁻¹, whose kinetic energy is 73% S and 27% Sr.", "Optical vibrations at Γ, without the longitudinal shift, in cm⁻¹: 184* (×3). Those marked * are infrared-active. With the field that a long polar wave brings, the highest frequency in any direction is 289 cm⁻¹."]}, "run_times": {"this_calculation": ["Our DFT code, r²SCAN DFPT Γ-point phonons, permittivity and Born charges with their ground state (2 atoms, 6×6×6 k-mesh, 6×6×6 k-mesh for the field's response in a reduced basis): 20 s on 4 vCPUs (Intel Xeon)."]}}